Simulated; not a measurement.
{"formula": "CoSnBr6", "space_group": "C2/c", "property": "electric field gradients and quadrupole couplings", "method": {"name": "r²SCAN+U+rVV10 (U = 2.3 eV on Co)", "program": "dft", "known_error": "In our tests on 74 crystals, none a known magnet or with a U, 83 quadrupole couplings lay typically 10% from the measured ones, but small ones can be far off, and in four salts with nearly degenerate d orbitals Fe's Mössbauer splittings were mostly 1.6 to 3 times too large."}, "notes": ["The gradients are for atoms at rest. Vzz is the tensor's principal value of largest size. A coupling is the size of eQVzz/h, for the isotope's tabulated quadrupole moment Q (Stone, IAEA, INDC(NDS)-0833, 2021). A site's number counts its element's sites in the structure's order.", "Spin–orbit coupling is left out, which can move the gradients at and beside Sn. In our tests it moved some heavy elements' by next to nothing, and Bi's in Bi₂Se₃ by over half.", "The gradients are those of the magnetic state, whose order, uneven filling of the orbitals or slight distortion can give a site a gradient or an asymmetry that the structure's symmetry forbids. Where it makes a site's atoms differ, the largest is given. An NQR line leaves out the hyperfine field of that order, which would split it.", "The remaining notes are on the crystal's structure and ground state.", "The crystal's structure is within 0.1 Å of space group P-31c.", "In our tests on five chlorides and bromides, the gap in r²SCAN with a U was up to 1.5 eV too narrow.", "r²SCAN+U+rVV10 can choose the wrong magnetic order, or give one to a crystal that really has none.", "With a U, an order of the d orbitals can distort a crystal far more than it really does."], "caution": "Some of these results are doubtful; see the notes after them.", "structure": {"cell": {"a": 6.527, "b": 11.377, "c": 12.416, "beta": 90.37}, "sites": [["Co", "4e", 0, 0.0005, 0.25], ["Sn", "4e", 0, 0.3334, 0.25], ["Br", "8f", 0.149, 0.1656, 0.3723], ["Br", "8f", 0.1721, 0.1582, 0.8709], ["Br", "8f", 0.177, 0.4934, 0.3713]], "relaxed_in": "r²SCAN+U+rVV10 (U = 2.3 eV on Co)", "starting_structure": "a calculated one, made by putting other elements into a structure from the Materials Project or the Crystallography Open Database and relaxing it with the learned potential PET-OMat"}, "values": {"sites": {"Co": {"Vzz_1e21_V_per_m2": 8.25, "asymmetry": 0.1, "isotope": "59Co", "quadrupole_coupling_size_MHz": 83.8, "highest_NQR_line_MHz": 17.9}, "Sn": {"Vzz_1e21_V_per_m2": 0.3, "asymmetry": 0.1}, "Br1": {"Vzz_1e21_V_per_m2": 32.0, "asymmetry": 0.83, "Vzz_axis": "towards a neighbouring Sn", "isotope": "79Br", "quadrupole_coupling_size_MHz": 239, "highest_NQR_line_MHz": 133}, "Br2": {"Vzz_1e21_V_per_m2": 32.2, "asymmetry": 0.81, "Vzz_axis": "towards a neighbouring Sn", "isotope": "79Br", "quadrupole_coupling_size_MHz": 240, "highest_NQR_line_MHz": 132}, "Br3": {"Vzz_1e21_V_per_m2": 32.3, "asymmetry": 0.81, "Vzz_axis": "towards a neighbouring Sn", "isotope": "79Br", "quadrupole_coupling_size_MHz": 241, "highest_NQR_line_MHz": 133}}}, "ground_state": {"method": "r²SCAN+U+rVV10", "program": "dft", "energy_above_hull_meV_per_atom": 0, "magnetic_order": "antiferromagnetic"}, "notes_on_the_results": {"notes": ["By Löwdin's projections, Br1's p orbital along the axis of Vzz holds 1.58 electrons, and the two across it 1.89 each on average; Br2's p orbital along the axis of Vzz holds 1.58 electrons, and the two across it 1.89 each on average; Br3's p orbital along the axis of Vzz holds 1.57 electrons, and the two across it 1.89 each on average. These counts move charge from anions to cations, so they compare only between sites with like neighbours, and to about 0.03 electron. In our tests such counts followed large changes of a gradient, but not always those of about 10%.", "Where the asymmetry is near 1, Vzz's sign and axis say little.", "The remaining notes are on the crystal's structure and ground state.", "The crystal's relaxation began in space group P-31c with 16 atoms in the primitive cell, and didn't keep that symmetry.", "The electrons with a U may settle in several states, and this is the lowest that a search found in this cell."]}, "run_times": {"this_property": ["r²SCAN+U+rVV10 single point with electric field gradients (16 atoms, 108 k-points, spin-polarised): 92 s on 16 vCPUs (Intel Xeon).", "r²SCAN+U+rVV10 single point (16 atoms, 108 k-points, spin-polarised): 58 s on 16 vCPUs (Intel Xeon).", "Together these used 40 vCPU-minutes."]}}